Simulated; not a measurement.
{"formula": "Rb3SnS3", "space_group": "C2/m", "property": "band gap", "method": {"name": "HSE06, without phonons or spin–orbit coupling, but for the values that name the coupling", "program": "dft", "known_error": "In our tests on 150 semiconductors to which it gave 1 to 4 eV, HSE06 missed the measured gap by 0.3 eV on average, and was up to about 1 eV too narrow in ionic ones."}, "notes": ["HSE06's band edges were sought on its k-mesh, at points where the ground state's bands lie at or near their edges, and where its own levels pointed to a narrower gap. So a place that symmetry doesn't fix is usually taken from those bands, and is only rough.", "The change that spin–orbit coupling makes to the gap is from HSE06 made self-consistent with it.", "Coordinates of k are in the reciprocal axes of the conventional cell."], "values": {"band_gap_eV": 3.11, "gap_type": "indirect", "valence_top_at": "zone-boundary point k = (0, 1, 0)", "conduction_bottom_at": "near k = (0.28, 0, 0.33)", "least_direct_gap_eV": 3.14, "least_direct_gap_at": "near k = (0.28, 0, 0.33)", "band_gap_with_spin_orbit_eV": 3.11, "least_direct_gap_with_spin_orbit_eV": 3.14}, "structure": {"cell": {"a": 9.146, "b": 12.93, "c": 8.651, "beta": 115.56}, "sites": [["Rb", "4e", 0.25, 0.25, 0], ["Rb", "4h", 0, 0.1658, 0.5], ["Rb", "4i", 0.2847, 0, 0.3159], ["Sn", "4i", 0.374, 0, 0.8347], ["S", "4i", 0.1184, 0, 0.8523], ["S", "8j", 0.099, 0.3477, 0.3093]], "relaxed_in": "r²SCAN+rVV10", "starting_structure": "a calculated one, made by putting other elements into a structure from the Materials Project or the Crystallography Open Database and relaxing it with the learned potential PET-OMat"}, "ground_state": {"method": "r²SCAN+rVV10", "program": "dft", "energy_above_hull_meV_per_atom": 8, "band_gap_eV": 2.55, "band_gap_with_spin_orbit_eV": 2.56, "magnetic_order": "none"}, "notes_on_the_results": {"notes": ["The remaining notes are on the crystal's structure and ground state.", "The crystal lies 8 meV per atom above another structure of this formula, one built by analogy with a form of K₃SnTe₃, in space group P2_1/c."]}, "run_times": {"this_property": ["HSE06 single point with band energies, 2 runs (14 atoms): 20 s (3×3×3 k-mesh, bands at 7 k-points) and 20 s (8 k-points, bands at 2 k-points) on 16 vCPUs.", "HSE06+SOC single point with band energies (14 atoms, 8 k-points, bands at 2 k-points): 2.9 min on 16 vCPUs (Intel Xeon).", "Together these used 58 vCPU-minutes."]}}